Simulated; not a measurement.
{"formula": "V2Cl3F", "space_group": "C2/m", "property": "orbital make-up of the electronic states", "method": {"name": "r²SCAN+U+rVV10 (U = 1 eV on V), with Löwdin's projections of the states", "program": "our DFT code", "known_error": "In our tests on eleven compounds of Cr to Ni, VASP's U, which acts on other orbitals than our DFT code's, gave the d states 1 to 9 points more of the valence edge, in one made the lowest empty state another band's, and moved the d states' centre up by up to 0.4 eV and the anion's p down by up to 0.6 in the five where those were compared, while another choice of orbitals often changes a share by 10 to 60% of itself."}, "notes": ["Our DFT code projects the states on free atoms' orbitals, made orthogonal by Löwdin's method, and our own script averages over energy, so counts and shares are approximate.", "A shell's centre is the mean energy of the middle 80% of its filled states, over all its element's atoms, and its marks are the means around their 10% and 90% points. Its count includes its share of the bonds, so a formally empty shell has one too.", "What a shell has below the lowest energy that is counted, as in the 2s bands of N, O and F, is left out, so its count can be short.", "Energies are from the valence-band top, and states are counted down to −12 eV. A shell may have gaps between its marks, so its centre is a mean and needn't be a level. Weight in a distant band can pull a mark far out, and the centre too.", "The U lowers the filled states of the shell that it acts on and raises the empty ones, so these figures depend on its size.", "The shares of the highest filled and the lowest empty state are means over any states that are degenerate with them. Those within 0.3 eV can differ, since a flatter band nearby can outweigh that state.", "The rest of the states lies in shells that aren't named, such as most elements' outer s, or in no orbital, as between the atoms. Most metals' empty p shells aren't projected on, so their neighbours' counts and shares take in part of that weight.", "The remaining notes are on the crystal's structure and ground state.", "A non-collinear magnetic order, of which none was calculated, may be lower.", "In our tests on five chlorides and bromides, the gap in r²SCAN with a U was up to 1.5 eV too narrow. We have tested no fluoride, whose gap may be several eV too narrow.", "r²SCAN+U+rVV10 can choose the wrong magnetic order, or give one to a crystal that really has none."], "structure": {"cell": {"a": 15.63, "b": 3.519, "c": 11.586, "beta": 127.32}, "sites": [["V", "4i", 0.2303, 0, 0.1116], ["V", "4i", 0.2685, 0, 0.6419], ["Cl", "4i", 0.1097, 0, 0.1838], ["Cl", "4i", 0.3594, 0, 0.524], ["Cl", "4i", 0.3714, 0, 0.0776], ["F", "4i", 0.2043, 0, 0.7553]], "relaxed_in": "r²SCAN+U+rVV10 (U = 1 eV on V)", "starting_structure": "a calculated one from the Alexandria database"}, "values": {"filled_shells": {"V 3d": {"electrons_per_atom": 3.5, "centre_eV": -0.95, "lower_mark_eV": -4.9, "upper_mark_eV": -0.1}, "Cl 3p": {"electrons_per_atom": 5.5, "centre_eV": -4.15, "lower_mark_eV": -5.4, "upper_mark_eV": -3.2}, "F 2p": {"electrons_per_atom": 5.7, "centre_eV": -6.05, "lower_mark_eV": -6.6, "upper_mark_eV": -4.3}}, "shares_within_0.3_eV_of_the_valence_band_top_percent": {"V 3d": 89, "Cl 3p": 8, "F 2p": 2, "the rest": 1}, "shares_within_0.3_eV_of_the_conduction_band_bottom_percent": {"V 3d": 83, "Cl 3p": 10, "F 2p": 1, "the rest": 7}, "shares_of_the_highest_filled_state_percent": {"V 3d": 95, "Cl 3p": 4, "the rest": 1}, "shares_of_the_lowest_empty_state_percent": {"V 3d": 83, "Cl 3p": 9, "F 2p": 1, "the rest": 7}}, "ground_state": {"method": "r²SCAN+U+rVV10", "program": "our DFT code", "energy_above_hull_meV_per_atom": 52, "magnetic_order": "antiferromagnetic"}, "run_times": {"this_property": ["Our DFT code, r²SCAN+U+rVV10 single point with density of states (12 atoms, 8×8×8 k-mesh, 17×17×17 k-mesh for the density of states, spin-polarised): 13 min on 16 vCPUs (Intel Xeon)."]}}